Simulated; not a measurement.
{"formula": "SrAg(SO4)2", "space_group": "P-1", "property": "altermagnetism and spin splitting", "method": {"name": "r²SCAN", "program": "dft", "known_error": "Its classing of a given order agreed with a second analysis for all 137 antiferromagnets in our tests, so it is as sure as the calculated order and structure."}, "notes": ["These values belong to the calculated collinear order, which may well not be the real one, and another order would have others.", "In the calculated order, spins are opposed in all of the Ag–Ag pairs at 4.86 Å and in none at 4.90 Å. The real crystal's pattern can be another.", "The remaining notes are on the crystal's structure and ground state.", "r²SCAN can choose the wrong magnetic order, or give one to a crystal that really has none."], "caution": "The crystal's structure or ground state is in some doubt; see the notes after the results.", "structure": {"cell": {"a": 4.86, "b": 4.902, "c": 7.67, "alpha": 86.89, "beta": 72.55, "gamma": 61.07}, "sites": [["Ag", "1a", 0, 0, 0], ["Sr", "1g", 0, 0.5, 0.5], ["S", "2i", 0.4685, 0.7745, 0.2574], ["O", "2i", 0.1925, 0.262, 0.8062], ["O", "2i", 0.2379, 0.0548, 0.1863], ["O", "2i", 0.3502, 0.833, 0.4609], ["O", "2i", 0.4726, 0.4914, 0.2024]], "relaxed_in": "r²SCAN", "starting_structure": "a calculated one from the Alexandria database"}, "values": {"is_altermagnet": false, "largest_spin_moment_within_a_sphere_μB": 0.5}, "ground_state": {"method": "r²SCAN", "program": "dft", "energy_above_hull_meV_per_atom": 36, "magnetic_order": "antiferromagnetic"}, "notes_on_the_results": {"notes": ["It isn't an altermagnet, since a translation takes one spin's atoms to the other's, which makes the two spins' bands the same at every k-point. None of the orders that were searched is one.", "The remaining notes are on the crystal's structure and ground state.", "The crystal's relaxation began in space group R-3 with 12 atoms in the primitive cell, and didn't keep that symmetry.", "Without a U, the gap in r²SCAN of a compound with moments on an open d shell can be several times too narrow."]}}